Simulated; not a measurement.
{"formula": "Zr2PtZn", "space_group": "P4/mmm", "property": "plasma frequency and Fermi velocity", "method": {"name": "r²SCAN", "program": "The DFT code and BoltzTraP2 26.3.1", "known_error": "In our tests on 28 metals, its plasma frequencies missed the measured ones by 13% in the median and were mostly too high, most of all in the magnets Fe and FeSn, at 1.7 and 2.6 times the measured."}, "notes": ["BoltzTraP2 interpolated the bands from 256 irreducible k-points. The sums over the Fermi surface are at 300 K, without spin–orbit coupling. The plasma frequency is Drude's, unscreened. All electrons are taken to have one mean free path λ, which isn't calculated. Correlations that make electrons heavier are left out."], "values": {"plasma_frequency_eV": 4.57, "rms_fermi_velocity_1e5_m_per_s": 4.52, "resistivity_times_mean_free_path_1e-16_ohm_m2": 11.2, "lowest_plasma_frequency_eV": 4.39, "highest_plasma_frequency_eV": 4.67, "resistivity_times_mean_free_path_along_best_axis_1e-16_ohm_m2": 10.9, "resistivity_times_mean_free_path_along_worst_axis_1e-16_ohm_m2": 11.7}, "structure": {"cell": {"a": 3.409, "c": 6.352}, "sites": [["Zr", "2g", 0, 0, 0.2492], ["Pt", "1c", 0.5, 0.5, 0], ["Zn", "1d", 0.5, 0.5, 0.5]], "relaxed_in": "r²SCAN", "starting_structure": "a calculated one from the Alexandria database"}, "ground_state": {"method": "r²SCAN", "program": "dft", "energy_above_hull_meV_per_atom": 111, "magnetic_order": "none"}, "notes_on_the_results": {"notes": ["The plasma frequency is 4.67 eV in the ab plane and 4.39 along c, with a root mean square of 4.57. On their own k-mesh, these sums have 0.72 states per eV and atom at the Fermi level.", "The resistivity times λ is 10.9 × 10⁻¹⁶ Ω m² in the ab plane and 11.7 along c, with a harmonic mean of 11.2."]}, "run_times": {"this_property": ["r²SCAN single point with band energies, 3 runs (4 atoms, 576 k-points): from 6 s (bands at 105 k-points) to 19 s (bands at 320 k-points) on 4 vCPUs, summing to 43 s.", "BoltzTraP2, band interpolation and Boltzmann transport, 2 runs (4 atoms, 5 bands): 6 s (105 irreducible k-points) and 6 s (256 irreducible k-points) on 4 vCPUs (Intel Xeon).", "Together these used 3.7 vCPU-minutes."]}}